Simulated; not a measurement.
{"formula": "Cu2ZnGeS4", "space_group": "I-42m", "property": "point defect", "of": {"defect": "Al on Ge's site"}, "method": {"name": "HSE06 supercell at one k-point, with the atoms held where r²SCAN left them after a search in PBEsol, and corrected for its size", "program": "VASP 6.6.1, with our DFT code for the band gap and the permittivities, our DFT code for the step to the valence-band top, and pydefect 0.10.1 for the correction", "known_error": "Only two deep acceptors' levels were checked, which were 0.06 and 0.13 eV deeper than measured. Any check of this hybrid's levels against measurement, here or in the notes, used r²SCAN's step from the supercell's highest filled level to the valence-band top. None was repeated with the hybrid's own step, which is used here. That step is calculated in our DFT code, and is taken to be the same in VASP."}, "notes": ["Charges from +1 to −1 were calculated, in a supercell of 48 atoms whose images lie 9.9 Å apart. There, at one mean-value k-point, away from Γ, VASP relaxed six defect structures with PBEsol, and then, with r²SCAN, the best at each charge that the defect held. A relaxation stops, often at its first step in the second functional, once it is predicted to gain under 4 meV more in the first or 8 meV in the second, and that gain is counted. One that runs out of steps may have up to 50 meV left. The size correction (after Kumagai and Oba) uses a static permittivity of 10.0 to 10.7 by axis.", "Only the nearest neighbours are listed, so longer bonds may be left out.", "A shallow level's depth isn't the hybrid's own, since the model takes its mass and permittivity from the study in r²SCAN.", "The remaining notes are on the crystal's structure and ground state.", "r²SCAN puts Cu's and Ag's filled d levels too high, so such a compound's gap is typically 0.6 to 1.1 eV too narrow, and can close."], "caution": "Some of these results are doubtful; see the notes after them.", "structure": {"cell": {"a": 5.28, "c": 10.626}, "sites": [["Cu", "4d", 0, 0.5, 0.25], ["Zn", "2a", 0, 0, 0], ["Ge", "2b", 0, 0, 0.5], ["S", "8i", 0.2422, 0.2422, 0.373]], "relaxed_in": "r²SCAN", "starting_structure": "a calculated one from the Materials Project"}, "values": {"host_band_gap_eV": 1.64, "stable_charges": [0, -1], "transition_levels": [{"charges": "0/-1", "above_valence_band_eV": 0.09, "below_conduction_band_eV": 1.55, "kind": "shallow acceptor"}]}, "ground_state": {"method": "r²SCAN", "program": "our DFT code", "energy_above_hull_meV_per_atom": 0, "magnetic_order": "none"}, "notes_on_the_results": {"notes": ["VASP then ran HSE06 on two of the defect's structures and on the perfect cell, with the atoms held. Those are the states that were stable in r²SCAN or might become so, and the hybrid hasn't tested any other charge. The valence-band top is the perfect cell's highest level, moved by HSE06's own step from its k-point to the true top, and the gap of 1.6 eV is HSE06's by our DFT code. The step from the perfect cell's highest filled level to the valence-band top is 0.36 eV, by two HSE06 runs in our DFT code on r²SCAN's structures: the perfect supercell at its one k-point, and the crystal's own cell on a k-mesh. Having only one k-point shifts that level, usually downwards through the exact exchange, and counting the step from it cancels that error.", "As the Fermi level rises through the gap, the defect's charge goes from 0 to −1. (0/−1) is shallow: no deeper state of its hole was found, and a hydrogen-like model with a calculated band mass of 0.7 free-electron masses binds it by roughly 0.087 eV. No positive state was found to be stable in the gap.", "Counting from the valence-band top, the study from r²SCAN's energies, in the same gap, has (0/−1) shallow, about 0.087 eV from the valence-band top by a hydrogen-like model.", "At a charge of −1, it has 4 S at 2.25 Å, where Ge had 4 S at 2.26 Å.", "Another form of this crystal is 5 meV per atom lower, so this one may be unstable to a distortion that this supercell can't hold."]}, "run_times": {"this_property": ["Our DFT code, r²SCAN single point (8 atoms, 75 k-points): 4 s on 4 vCPUs (AMD EPYC).", "Our DFT code, HSE06 single point with band energies (8 atoms, 5×5×5 k-mesh, bands at 1 k-point): 28 s on 16 vCPUs (AMD EPYC).", "Our DFT code, r²SCAN single point with band energies (8 atoms, 147 k-points, bands at 4 k-points): 6 s on 4 vCPUs (AMD EPYC).", "Our DFT code, r²SCAN DFPT Γ-point phonons, permittivity and Born charges with their ground state (8 atoms, 245 k-points, 2,400-point non-uniform k-mesh for the field's response in a reduced basis): 9.8 min on 16 vCPUs (AMD EPYC).", "pydefect, finite-size charge corrections, 10 runs: 2 to 4 s each on 4 vCPUs, summing to 28 s.", "Our DFT code, HSE06 single point of the perfect supercell for the step to the valence-band top (48 atoms, 1 k-point): 35 s on 16 vCPUs (Intel Xeon).", "Our DFT code, HSE06 single point with band edges for the step to the valence-band top (8 atoms, 180 k-points): 59 s on 16 vCPUs (Intel Xeon).", "Its runs, timed or not, include those on the perfect crystal, and the semilocal search for the defect's structures."]}}